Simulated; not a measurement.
{"material": "amorphous SiO₂/largely crystalline HfO₂ with an oxide layer of 50% La and 50% Sc", "family": "dipole layers between amorphous silica and largely crystalline hafnia", "design": {"dopant": "La", "codopant": "Sc", "share": 50}, "added_cations_1e14_per_cm2": {"La": 3.63, "Sc": 3.63}, "method": "Learned potentials made this structure. NEP89 quenched the two films, and PET-MAD relaxed them, and then, with every mass set to 25 u, melted the middle of the stack at 5000 K, held it at 3200 K for 4.5 ps, cooled it to 1400 K in 9 ps and then to 100 K, and relaxed it. r²SCAN at 500 eV (PAW, Γ point, dipole correction) then relaxed it for up to 12 steps, towards 0.12 eV/Å. Atoms tagged 0 stayed where the potentials put them, and those tagged 2 moved as one body. The undoped stacks' and crystalline oxides' values were calculated beforehand in the DFT code, with the same PAW files. A threshold shift is the vacuum step of a blank, which is the same stack with a layer of HfO₂, less this stack's.", "check_against_measurements": "This method missed its check: for six elements, differences between mean shifts were 0.32 V off, where 0.25 was allowed and predicting no change gives 0.44. That supports a large change's direction, and not its size. The other quantities are unchecked. Measured with Sc alone, in other stacks: −0.05 V for a whole film of its oxide, with fixed charge taken out (Adachi et al., ECS Transactions 11(4), 157, 2007).", "limits": "There is no silicon channel, gate metal or fixed charge, and the layer was put at the interface by hand. The potentials have no explicit long-range electrostatics. PET-MAD's energies favour large dipoles more than r²SCAN's do, so it probably exaggerates differences between layers. The slab's free faces can set its gap. The melt's height is fixed by an assumed volume for each oxide, which the added thickness mostly repeats.", "note": "This is one small glass. Its step scatters from glass to glass by 0.6 to 1.2 V, depending on the layer, so only the mean of many is a prediction. A state's shares are as the DFT code divides it among the atoms, and another division would give other shares.", "zero_of_the_shifts": "The blank only adds HfO₂ to HfO₂, which should shift nothing, yet its vacuum step lies 0.26 ± 0.05 V from that of the stack with no layer, for an unknown cause. So the zero of these shifts is unsure by about that much, and those from the blank were mostly more negative than the measured ones.", "threshold_shift_of_all_cells_V": {"mean": -0.437, "standard_error": 0.065, "cells": 128, "mean_from_the_stack_with_no_layer": -0.172}, "r2SCAN": {"vacuum_step_hafnia_less_silica_eV": -0.78, "slab_gap_eV": 4.052, "highest_filled_state_shares": {"Si": 0.02, "O": 0.94, "Hf": 0.01, "Sc": 0.03, "La": 0.0}, "lowest_empty_state_shares": {"Si": 0.0, "O": 0.39, "Hf": 0.49, "Sc": 0.01, "La": 0.11}, "threshold_shift_V": -1.195, "largest_force_left_eV_per_angstrom": 0.108, "dopants": {"La": {"effective_coordination_number": 5.23, "oxygen_bond_angstrom": 2.435, "share_of_its_oxygens_on_Si": 0.38, "share_of_its_oxygens_on_Hf": 0.67}, "Sc": {"effective_coordination_number": 4.81, "oxygen_bond_angstrom": 2.072, "share_of_its_oxygens_on_Si": 0.44, "share_of_its_oxygens_on_Hf": 0.44}}, "Si_O_Si_bridges": 41, "oxygens_on_one_Si": 14, "O_O_bonds": 0}, "structure_from_the_learned_potentials": {"cell_angstrom": [10.5, 10.5, 29.0], "elements": "Si Si O O O Si O Si Si O O Si O O Si O O O O O O Si O O Si Si Si Si O O O Si O O O O Si O Si O O O O O Si O O O Si O O Si O Si O O Si O O O Si O Si O O O O O Si O Si O O O O Hf O Hf O Hf O O Hf O Hf Hf O O Hf O O O Hf O Hf O Hf O O O Hf O Hf O Hf Hf O Hf O O O O O O O O O O O O Hf O O O O Hf Hf O O Hf O O O Hf Hf Hf O Hf O O Hf O O O O Sc O La La La O Sc O O O O Sc O O Sc O O O La", "tags": "01101100010001111011011010111101100111011111110010010011101000001100010021211111222212222112121221111122111221211121212122121212122221222111221111111111111111111111", "positions_angstrom": [[5.265, 9.789, 6.14], [7.653, 5.702, 9.246], [2.209, 6.939, 19.906], [4.364, 3.748, 6.545], [8.636, 4.961, 10.311], [1.76, 10.22, 12.464], [2.082, 4.79, 7.195], [4.171, 7.804, 8.153], [0.012, 1.104, 6.867], [2.202, 5.08, 13.016], [4.382, 6.175, 7.873], [0.307, 8.926, 5.875], [2.952, 1.602, 7.35], [9.384, 8.521, 14.885], [7.419, 7.393, 11.829], [10.008, 5.723, 13.145], [4.406, 2.262, 13.049], [5.263, 8.869, 7.517], [3.07, 9.509, 11.81], [7.36, 2.297, 9.789], [6.665, 4.502, 8.665], [0.844, 5.636, 12.294], [1.772, 2.911, 9.108], [0.81, 10.486, 5.978], [6.42, 10.256, 11.889], [8.231, 9.89, 6.112], [10.287, 8.235, 11.122], [7.379, 1.829, 16.348], [1.778, 1.3, 12.637], [0.644, 10.28, 17.981], [0.596, 0.721, 8.365], [5.527, 3.307, 12.437], [7.116, 2.749, 12.385], [3.448, 6.298, 5.504], [4.139, 8.991, 5.214], [8.921, 8.099, 12.023], [3.852, 9.847, 10.428], [5.271, 3.63, 10.839], [2.056, 1.378, 8.683], [0.91, 7.121, 11.486], [9.636, 8.218, 9.639], [0.412, 9.694, 11.61], [7.04, 6.761, 10.344], [0.849, 2.533, 17.352], [9.974, 4.066, 10.236], [5.24, 0.13, 10.819], [1.498, 8.148, 5.084], [10.365, 4.466, 8.672], [8.033, 2.075, 11.207], [6.758, 9.815, 5.453], [2.825, 8.132, 7.295], [6.106, 3.254, 9.512], [8.307, 6.558, 7.964], [2.994, 7.885, 5.687], [4.024, 8.393, 9.672], [2.9, 0.406, 9.652], [2.625, 8.961, 15.047], [8.932, 0.849, 6.504], [7.93, 0.44, 11.497], [9.318, 9.075, 5.186], [3.603, 5.219, 6.765], [0.397, 2.699, 6.756], [4.455, 2.186, 7.151], [5.073, 0.924, 6.314], [0.385, 2.802, 14.494], [0.708, 4.548, 11.098], [5.297, 2.321, 8.55], [10.45, 8.149, 7.294], [1.056, 3.74, 7.865], [7.182, 6.628, 13.208], [9.045, 8.014, 8.123], [8.076, 9.159, 7.545], [2.128, 5.734, 23.856], [2.365, 9.594, 16.498], [9.124, 5.734, 23.853], [0.265, 6.227, 19.653], [7.826, 6.809, 16.36], [3.954, 5.938, 19.627], [10.39, 5.574, 15.741], [5.694, 10.392, 18.718], [9.117, 2.924, 23.912], [2.123, 0.483, 23.862], [0.375, 1.775, 23.49], [0.379, 0.522, 21.907], [2.211, 2.981, 13.912], [9.131, 9.613, 22.393], [9.129, 0.485, 23.864], [0.374, 3.248, 22.104], [3.876, 7.024, 23.488], [2.823, 4.301, 15.435], [5.843, 9.312, 20.34], [5.626, 8.174, 23.915], [7.365, 7.917, 20.01], [5.622, 0.483, 23.849], [2.448, 8.652, 18.55], [7.384, 0.516, 21.906], [2.127, 4.361, 22.385], [9.517, 4.482, 20.195], [6.071, 6.521, 19.498], [4.179, 7.637, 18.282], [3.826, 2.461, 19.995], [5.872, 2.209, 15.74], [9.121, 4.359, 22.387], [7.362, 5.77, 21.906], [0.594, 3.238, 19.307], [2.302, 1.11, 17.276], [1.865, 9.553, 20.257], [5.619, 4.364, 22.389], [2.128, 2.926, 23.913], [9.047, 7.113, 19.23], [2.126, 8.176, 23.914], [9.07, 9.528, 20.239], [0.911, 7.48, 17.801], [5.593, 1.556, 19.862], [7.38, 8.494, 22.103], [5.322, 4.604, 13.313], [5.621, 5.732, 23.867], [9.597, 1.915, 19.553], [3.864, 0.514, 21.901], [3.784, 2.555, 17.925], [5.627, 9.605, 22.385], [5.619, 2.924, 23.913], [2.28, 4.173, 20.268], [3.877, 8.49, 22.096], [0.558, 4.929, 18.175], [3.871, 1.774, 23.482], [4.472, 3.997, 16.607], [3.873, 3.238, 22.088], [6.149, 4.606, 17.651], [7.375, 7.023, 23.49], [0.379, 8.494, 22.093], [0.38, 5.771, 21.901], [7.369, 3.244, 22.094], [0.149, 0.221, 19.838], [0.379, 7.028, 23.484], [2.128, 9.612, 22.387], [3.88, 5.767, 21.904], [6.134, 6.626, 17.328], [5.121, 4.138, 20.192], [6.971, 8.701, 18.127], [7.372, 1.777, 23.484], [9.131, 8.174, 23.916], [3.388, 5.174, 17.869], [8.29, 3.123, 16.74], [2.986, 1.608, 15.379], [8.888, 6.581, 14.522], [4.095, 9.385, 14.516], [7.364, 3.217, 19.262], [9.312, 8.58, 17.198], [4.348, 6.505, 13.736], [7.055, 1.112, 17.792], [4.785, 0.87, 14.479], [2.468, 7.344, 15.151], [1.497, 9.558, 13.951], [8.274, 0.792, 15.489], [1.907, 1.655, 19.596], [1.698, 5.926, 16.512], [6.406, 8.656, 11.801], [5.01, 6.002, 15.815], [10.148, 3.635, 16.12], [9.549, 2.617, 10.964], [6.34, 0.179, 13.422], [3.753, 10.445, 18.352], [9.268, 10.396, 13.754]]}, "structure_after_r2SCAN": {"cell_angstrom": [10.5, 10.5, 29.0], "elements": "Si Si O O O Si O Si Si O O Si O O Si O O O O O O Si O O Si Si Si Si O O O Si O O O O Si O Si O O O O O Si O O O Si O O Si O Si O O Si O O O Si O Si O O O O O Si O Si O O O O Hf O Hf O Hf O O Hf O Hf Hf O O Hf O O O Hf O Hf O Hf O O O Hf O Hf O Hf Hf O Hf O O O O O O O O O O O O Hf O O O O Hf Hf O O Hf O O O Hf Hf Hf O Hf O O Hf O O O O Sc O La La La O Sc O O O O Sc O O Sc O O O La", "tags": "01101100010001111011011010111101100111011111110010010011101000001100010021211111222212222112121221111122111221211121212122121212122221222111221111111111111111111111", "positions_angstrom": [[5.265, 9.789, 6.14], [7.66, 5.688, 9.238], [2.18, 6.982, 19.855], [4.364, 3.748, 6.545], [8.636, 4.937, 10.304], [1.734, 10.226, 12.452], [2.082, 4.79, 7.195], [4.171, 7.804, 8.153], [0.012, 1.104, 6.867], [2.215, 5.103, 12.953], [4.382, 6.175, 7.873], [0.307, 8.926, 5.875], [2.952, 1.602, 7.35], [9.416, 8.425, 14.835], [7.396, 7.357, 11.814], [9.986, 5.685, 13.091], [4.496, 2.14, 12.978], [5.263, 8.869, 7.517], [3.021, 9.481, 11.786], [7.387, 2.284, 9.735], [6.665, 4.502, 8.665], [0.832, 5.634, 12.261], [1.78, 2.912, 9.102], [0.81, 10.486, 5.978], [6.436, 10.206, 11.842], [8.231, 9.89, 6.112], [10.263, 8.239, 11.119], [7.454, 1.664, 16.381], [1.813, 1.307, 12.583], [0.647, 10.34, 17.929], [0.596, 0.721, 8.365], [5.6, 3.232, 12.456], [7.187, 2.674, 12.355], [3.448, 6.298, 5.504], [4.139, 8.991, 5.214], [8.886, 8.09, 11.997], [3.832, 9.837, 10.432], [5.344, 3.631, 10.866], [2.056, 1.378, 8.683], [0.885, 7.121, 11.458], [9.629, 8.232, 9.63], [0.37, 9.697, 11.623], [7.032, 6.737, 10.323], [0.913, 2.582, 17.319], [9.975, 4.045, 10.228], [5.222, 0.111, 10.827], [1.498, 8.148, 5.084], [10.365, 4.466, 8.672], [8.065, 2.011, 11.141], [6.758, 9.815, 5.453], [2.825, 8.132, 7.295], [6.127, 3.246, 9.51], [8.307, 6.558, 7.964], [2.994, 7.885, 5.687], [4.012, 8.387, 9.667], [2.899, 0.398, 9.639], [2.624, 8.962, 15.011], [8.932, 0.849, 6.504], [7.925, 0.374, 11.379], [9.318, 9.075, 5.186], [3.603, 5.219, 6.765], [0.397, 2.699, 6.756], [4.455, 2.186, 7.151], [5.073, 0.924, 6.314], [0.444, 2.794, 14.466], [0.715, 4.53, 11.077], [5.297, 2.321, 8.55], [10.45, 8.149, 7.294], [1.056, 3.74, 7.865], [7.168, 6.58, 13.179], [9.045, 8.014, 8.123], [8.076, 9.159, 7.545], [2.113, 5.82, 23.808], [2.382, 9.609, 16.456], [9.109, 5.819, 23.804], [0.23, 6.291, 19.588], [7.824, 6.825, 16.335], [3.917, 5.965, 19.586], [10.39, 5.54, 15.687], [5.671, 10.42, 18.708], [9.102, 3.01, 23.864], [2.108, 0.569, 23.814], [0.36, 1.861, 23.442], [0.364, 0.607, 21.858], [2.246, 2.959, 13.876], [9.115, 9.698, 22.344], [9.114, 0.57, 23.816], [0.359, 3.334, 22.056], [3.861, 7.109, 23.44], [2.857, 4.352, 15.351], [5.806, 9.336, 20.306], [5.61, 8.259, 23.867], [7.335, 7.942, 19.988], [5.606, 0.569, 23.8], [2.424, 8.679, 18.512], [7.368, 0.602, 21.858], [2.112, 4.447, 22.336], [9.507, 4.551, 20.15], [6.052, 6.539, 19.459], [4.139, 7.638, 18.24], [3.826, 2.487, 19.98], [5.976, 1.959, 15.709], [9.106, 4.444, 22.338], [7.347, 5.856, 21.858], [0.602, 3.299, 19.276], [2.328, 1.134, 17.235], [1.847, 9.603, 20.211], [5.604, 4.449, 22.34], [2.113, 3.011, 23.865], [9.013, 7.18, 19.194], [2.111, 8.261, 23.866], [9.064, 9.602, 20.188], [0.866, 7.524, 17.761], [5.569, 1.578, 19.855], [7.365, 8.58, 22.055], [5.373, 4.459, 13.429], [5.606, 5.817, 23.818], [9.61, 1.981, 19.489], [3.849, 0.6, 21.853], [3.816, 2.558, 17.891], [5.612, 9.691, 22.337], [5.603, 3.009, 23.865], [2.277, 4.255, 20.223], [3.862, 8.576, 22.047], [0.537, 4.969, 18.126], [3.856, 1.86, 23.434], [4.447, 4.027, 16.599], [3.858, 3.324, 22.039], [6.156, 4.593, 17.588], [7.36, 7.109, 23.442], [0.364, 8.58, 22.045], [0.365, 5.857, 21.853], [7.353, 3.329, 22.045], [0.151, 0.275, 19.789], [0.364, 7.113, 23.436], [2.112, 9.697, 22.338], [3.865, 5.853, 21.856], [6.141, 6.637, 17.306], [5.104, 4.18, 20.145], [6.925, 8.725, 18.095], [7.356, 1.863, 23.436], [9.116, 8.259, 23.868], [3.359, 5.171, 17.822], [8.336, 3.009, 16.626], [3.046, 1.637, 15.333], [8.883, 6.502, 14.531], [4.101, 9.356, 14.474], [7.359, 3.22, 19.244], [9.245, 8.699, 17.151], [4.296, 6.386, 13.74], [7.12, 1.118, 17.891], [4.838, 0.799, 14.447], [2.442, 7.35, 15.109], [1.495, 9.579, 13.94], [8.344, 0.489, 15.688], [1.907, 1.716, 19.573], [1.67, 5.952, 16.481], [6.373, 8.61, 11.752], [4.991, 6.04, 15.82], [10.178, 3.609, 16.09], [9.574, 2.573, 10.902], [6.46, 0.097, 13.395], [3.738, 10.463, 18.331], [9.136, 10.261, 13.726]]}, "run_times": ["melt and quench of 2 cells with the learned potential PET-MAD, 64 runs (164 atoms): 2,180 to 5,998 s each on 4 vCPUs (AMD EPYC, Intel Xeon).", "r²SCAN relaxation, 128 runs (164 atoms): 141 to 934 s each on 16 vCPUs (AMD EPYC, Intel Xeon).", "HSE06 single point, 4 runs (164 atoms): 595 to 769 s each on 16 vCPUs (AMD EPYC, Intel Xeon)."]}